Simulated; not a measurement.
{"material": "Fd-3m HfW₂(100) on Fm-3m Co(100)", "family": "joints between two conductors", "design": {"substrate": "Co Fm-3m", "film": "HfW2", "fit": 1}, "method": "One abrupt interface between two stoichiometric slabs in vacuum, at 0 K, with the film strained to the substrate. Each crystal was relaxed beforehand in r²SCAN+rVV10 in VASP. The learned potential PET-MAD ranked its faces and endings, and with D3 chose the arrangement, and but for a ferromagnet set the film's thinning and inner displacements and each slab's far face, which DFT holds as they are. r²SCAN+rVV10 in our DFT code (PAW, 480 eV, dipole correction) relaxed up to 6 Å on each side of the interface, and the same atoms of each slab alone, for up to three pairs of endings. The values are those of the pair with the highest work of separation less what its two cuts cost in the potential.", "check_against_measurements": {"summary": "The works were compared with published values for 30 pairs. The 6 pairs of solid elements, whose values rest on estimated surface energies, were 0.27 J/m² off (root mean square), but the 24 of a metal on a carbide, nitride or boride, mostly measured as liquid drops and then raised by 28% (the median by which the solid metals' calculated surface energies exceed their liquids' measured surface tensions), were 1.3 J/m² too high on average, and their differences hardly beat predicting none (1.15 against 1.26 J/m²). The work functions of 41 faces, nearly all of elements, were 0.31 eV off, and 0.11 eV too low on average. Works between other compounds, and the distance, are unchecked. About a fifth of the library was added after this comparison: most of its magnets, ordered alloys and semimetals, every crystal of over 24 atoms, and those with Pr, Nd or a noble gas.", "properties": {"work of separation": {"bar": "missed, with an error in a change of 1.18 J/m², against a bar of 0.45 and 1.44 for predicting no change", "least_change_taken_as_resolved": "1.45 J/m²"}, "contact potential": {"bar": "missed, with an error in a change of 0.41 eV, against a bar of 0.30 and 0.82 for predicting no change", "least_change_taken_as_resolved": "0.45 eV"}}}, "warnings": ["Nothing tests whether the two crystals would react, or whether this interface could be grown. Other faces, endings or oxygen contents can give very different values."], "caution": "Some of these results are doubtful; see the notes after them.", "substrate": {"formula": "Co", "space_group": "Fm-3m", "lattice_lengths_A": [3.502, 3.502, 3.502], "face": "(100)", "cells_in_the_ending": 1, "outer_planes_before_relaxing": "Co, Co at 1.8 Å", "bare_work_function_eV": 4.47}, "film": {"formula": "HfW2", "space_group": "Fd-3m", "lattice_lengths_A": [7.558, 7.558, 7.558], "face": "(100)", "cells_in_the_ending": 1, "outer_planes_before_relaxing": "W₂, Hf at 0.9 Å, W₂ at 1.9 Å, Hf at 2.8 Å", "bare_work_function_eV": 4.18}, "fit": "1 cell of HfW₂(100) on 5 of Co(100), with [01-1] along [01-3], in 30.7 Å² and 56 atoms; the film is strained by +3.6% and +3.6% in the plane and −3.1% along its normal", "values": {"work_of_separation_J_per_m2": 4.54, "shortest_distance_across_A": 2.4, "contact_potential_eV": -0.3}, "standard_errors": {"work_of_separation_J_per_m2": 0.01, "contact_potential_eV": 0.22, "shortest_distance_across_A": 0.06}, "definitions": {"work_of_separation_J_per_m2": "The energy to part the interface into two relaxed slabs, with the film still strained.", "shortest_distance_across_A": "The shortest distance between an atom of the substrate and one of the film.", "contact_potential_eV": "The film's work function less the substrate's, on the bare faces that join.", "standard_errors": "Rough allowances for tied endings, a field in a slab or charge in r²SCAN's bands. They aren't statistical, and leave out the method's own error."}, "search": ["the learned potential PET-MAD, with D3's dispersion, relaxed 32 placings of 2 pairs of endings, and has a work of separation of 5.13 J/m² for this one", "HfW₂ ends, before relaxing and in one cell of its face, in W₂, Hf at 0.9 Å, W₂ at 1.9 Å, Hf at 2.8 Å", "the potential has no spin, and was given Ni in place of Co", "in the search, ferromagnetic Co kept its bulk's structure throughout"], "other_endings": ["in the same DFT with HfW₂ ending in Hf, W₂ at 0.9 Å, Hf at 1.9 Å, W₂ at 2.8 Å, which ranks 0.03 J/m² behind: contact potential −0.74 eV and work of separation 4.52 J/m²", "another pair of endings ties with the first, in this ranking or in the potential's alone, so its values could have come first"], "bonding": "shortest distance across 2.40 Å (W–Co, the film's atom first); contacts within 1.17 times their covalent radii and 0.7 Å of both atoms' shortest: W–Co 26.1 per nm² at 2.40–2.81 Å, Hf–Co 13.0 per nm² at 2.95–3.02 Å", "structure": {"cell_A": [[2.476, 4.953, 0.0], [-4.953, 2.476, 0.0], [0.0, 0.0, 38.4]], "symbols": "Co Co Co Co Co Co Co Co Co Co Co Co Co Co Co Co Co Co Co Co Co Co Co Co Co Co Co Co Co Co Co Co Co Co Co Hf W W Hf W W Hf W W Hf W W Hf W W Hf W W Hf W W", "substrate_atoms": 35, "positions_from_the_learned_potential_A": [[-2.48, 2.48, 7.3], [-1.24, 3.71, 9.05], [-2.48, 2.48, 10.8], [-1.24, 3.71, 12.55], [-2.48, 2.48, 14.3], [-1.24, 3.71, 16.06], [-2.48, 2.48, 17.81], [-2.48, 4.95, 7.3], [-1.24, 6.19, 9.05], [-2.48, 4.95, 10.8], [-1.24, 6.19, 12.55], [-2.48, 4.95, 14.3], [-1.24, 6.19, 16.06], [-2.48, 4.95, 17.81], [0.0, 0.0, 7.3], [-3.71, 3.71, 9.05], [0.0, 0.0, 10.8], [-3.71, 3.71, 12.55], [0.0, 0.0, 14.3], [-3.71, 3.71, 16.06], [0.0, 0.0, 17.81], [0.0, 2.48, 7.3], [1.24, 3.71, 9.05], [0.0, 2.48, 10.8], [1.24, 3.71, 12.55], [0.0, 2.48, 14.3], [1.24, 3.71, 16.06], [0.0, 2.48, 17.81], [0.0, 4.95, 7.3], [-1.24, 1.24, 9.05], [0.0, 4.95, 10.8], [-1.24, 1.24, 12.55], [0.0, 4.95, 14.3], [-1.24, 1.24, 16.06], [0.0, 4.95, 17.81], [-2.46, 4.95, 31.1], [-0.62, 2.44, 30.38], [0.66, 4.99, 30.38], [-3.69, 2.47, 29.54], [-1.22, 4.33, 28.64], [1.26, 3.09, 28.64], [-1.22, 1.23, 27.73], [-1.84, 6.19, 26.81], [-3.08, 3.71, 26.81], [0.02, 3.71, 25.89], [0.02, 0.61, 24.97], [-2.46, 1.85, 24.97], [-2.46, 4.95, 24.06], [-0.61, 2.47, 23.12], [0.65, 4.95, 23.12], [-3.7, 2.47, 22.23], [-1.22, 4.31, 21.33], [1.26, 3.11, 21.34], [-1.22, 1.23, 20.21], [-1.66, 6.16, 19.64], [-3.26, 3.74, 19.64]], "relaxed_positions_A": [[-2.48, 2.48, 7.3], [-1.24, 3.71, 9.05], [-2.48, 2.48, 10.8], [-1.24, 3.71, 12.55], [-2.47, 2.49, 14.3], [-1.2, 3.69, 16.07], [-2.42, 2.34, 17.76], [-2.48, 4.95, 7.3], [-1.24, 6.19, 9.05], [-2.48, 4.95, 10.8], [-1.24, 6.19, 12.55], [-2.48, 4.95, 14.32], [-1.21, 6.2, 16.04], [-2.47, 4.95, 17.59], [0.0, 0.0, 7.3], [-3.71, 3.71, 9.05], [0.0, 0.0, 10.8], [-3.71, 3.71, 12.55], [-0.01, -0.01, 14.3], [-3.73, 3.71, 16.04], [-0.04, 0.13, 17.76], [0.0, 2.48, 7.3], [1.24, 3.71, 9.05], [0.0, 2.48, 10.8], [1.24, 3.71, 12.55], [0.01, 2.47, 14.29], [1.21, 3.74, 16.07], [0.03, 2.53, 17.97], [0.0, 4.95, 7.3], [-1.24, 1.24, 9.05], [0.0, 4.95, 10.8], [-1.24, 1.24, 12.55], [-0.01, 4.95, 14.29], [-1.24, 1.24, 16.03], [-0.03, 4.89, 17.97], [-2.46, 4.95, 31.07], [-0.62, 2.44, 30.35], [0.66, 4.99, 30.35], [-3.69, 2.47, 29.51], [-1.22, 4.33, 28.61], [1.25, 3.09, 28.61], [-1.22, 1.23, 27.7], [-1.84, 6.19, 26.78], [-3.08, 3.71, 26.78], [0.02, 3.71, 25.86], [0.02, 0.61, 24.94], [-2.46, 1.85, 24.94], [-2.46, 4.95, 24.06], [-0.61, 2.47, 23.11], [0.64, 4.95, 23.11], [-3.7, 2.47, 22.24], [-1.21, 4.33, 21.3], [1.24, 3.1, 21.3], [-1.23, 1.23, 20.3], [-1.75, 6.19, 19.59], [-3.18, 3.71, 19.59]], "largest_force_eV_per_A": 0.046}, "notes_on_the_results": {"known_limit": "Where a line on other endings gives only their values, their warnings weren't printed. Such an ending may have a field, charge in its bands, next to no gap or rearranged atoms, as about half of those in a test of junctions did. "}, "run_times": ["structure search with the learned potential PET-MAD and D3 (56 atoms): 73 s on 16 vCPUs (Intel Xeon).", "r²SCAN+rVV10 relaxation of a slab in our DFT code, 5 runs (21 to 56 atoms): 71 to 1,464 s each on 16 vCPUs (AMD EPYC).", "r²SCAN+rVV10 single point of a slab in our DFT code (56 atoms): 2,582 s on 16 vCPUs (AMD EPYC).", "r²SCAN+rVV10 single point of a slab in our DFT code, 4 runs (21 to 56 atoms): 27 to 1,182 s each on 16 vCPUs (AMD EPYC, Intel Xeon)."]}